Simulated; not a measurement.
{"formula": "C14H8S4", "space_group": "P2/c", "property": "electric field gradients and quadrupole couplings", "method": {"name": "r²SCAN+rVV10", "program": "dft", "known_error": "In our tests on 74 crystals, 83 quadrupole couplings of various elements lay typically 10% from the measured ones, and within 25% four times in five, though small ones can be far off."}, "notes": ["The gradients are for atoms at rest. Vzz is the tensor's principal value of largest size. A coupling is the size of eQVzz/h, for the isotope's tabulated quadrupole moment Q (Stone, IAEA, INDC(NDS)-0833, 2021). A site's number counts its element's sites in the structure's order.", "Our tests had no ²H. Where water or a CH₃, NH₃ or NH₄ group turns, a measured coupling is an average, and can be far smaller.", "The remaining notes are on the crystal's structure and ground state.", "In a crystal of molecules, the gap in r²SCAN+rVV10 was typically 35 to 45% narrower than by G₀W₀ in our tests."], "structure": {"cell": {"a": 7.219, "b": 8.468, "c": 10.987, "beta": 111.31}, "sites": [["C", "4g", 0.0223, 0.0618, 0.0413], ["C", "4g", 0.206, 0.2538, 0.6543], ["C", "4g", 0.2225, 0.4067, 0.7034], ["C", "4g", 0.2528, 0.1251, 0.7398], ["C", "4g", 0.2921, 0.431, 0.8377], ["C", "4g", 0.3154, 0.1499, 0.8738], ["C", "4g", 0.3377, 0.3031, 0.9226], ["H", "4g", 0.1801, 0.506, 0.6366], ["H", "4g", 0.306, 0.4495, 0.3749], ["H", "4g", 0.3467, 0.0495, 0.9393], ["H", "4g", 0.3888, 0.3211, 1.0273], ["S", "4g", 0.1329, 0.2272, 0.4837], ["S", "4g", 0.2404, 0.0706, 0.1808]], "relaxed_in": "r²SCAN+rVV10", "starting_structure": "a measured one from the Crystallography Open Database"}, "values": {"sites": {"C1": {"Vzz_1e21_V_per_m2": 1.79, "asymmetry": 0.16}, "C2": {"Vzz_1e21_V_per_m2": -2.33, "asymmetry": 0.13}, "C3": {"Vzz_1e21_V_per_m2": 2.63, "asymmetry": 0.25}, "C4": {"Vzz_1e21_V_per_m2": -2.34, "asymmetry": 0.15}, "C5": {"Vzz_1e21_V_per_m2": 2.93, "asymmetry": 0.08}, "C6": {"Vzz_1e21_V_per_m2": 2.76, "asymmetry": 0.24}, "C7": {"Vzz_1e21_V_per_m2": 2.81, "asymmetry": 0.14}, "H1": {"Vzz_1e21_V_per_m2": 2.84, "asymmetry": 0.07, "isotope": "2H", "quadrupole_coupling_size_MHz": 0.196, "highest_NQR_line_MHz": 0.151}, "H2": {"Vzz_1e21_V_per_m2": 2.89, "asymmetry": 0.06, "isotope": "2H", "quadrupole_coupling_size_MHz": 0.2, "highest_NQR_line_MHz": 0.153}, "H3": {"Vzz_1e21_V_per_m2": 2.83, "asymmetry": 0.06, "isotope": "2H", "quadrupole_coupling_size_MHz": 0.195, "highest_NQR_line_MHz": 0.149}, "H4": {"Vzz_1e21_V_per_m2": 2.89, "asymmetry": 0.06, "isotope": "2H", "quadrupole_coupling_size_MHz": 0.2, "highest_NQR_line_MHz": 0.153}, "S1": {"Vzz_1e21_V_per_m2": -23.3, "asymmetry": 0.76, "Vzz_axis": "at 87° to its shortest bond (to C)", "isotope": "33S", "quadrupole_coupling_size_MHz": 39.1, "highest_NQR_line_MHz": 21.4}, "S2": {"Vzz_1e21_V_per_m2": -23.6, "asymmetry": 0.74, "Vzz_axis": "at 87° to its shortest bond (to C)", "isotope": "33S", "quadrupole_coupling_size_MHz": 39.5, "highest_NQR_line_MHz": 21.5}}}, "ground_state": {"method": "r²SCAN+rVV10", "program": "dft", "energy_above_hull_meV_per_atom": 211, "magnetic_order": "none"}, "notes_on_the_results": {"notes": ["By Löwdin's projections, S1's p orbital along the axis of Vzz holds 1.80 electrons, and the two across it 1.13 each on average; S2's p orbital along the axis of Vzz holds 1.80 electrons, and the two across it 1.13 each on average. These counts move charge from anions to cations, so they compare only between sites with like neighbours, and to about 0.03 electron. In our tests such counts followed large changes of a gradient, but not always those of about 10%."]}, "run_times": {"this_property": ["r²SCAN+rVV10 single point with electric field gradients (52 atoms, 72 k-points): 19 s on 16 vCPUs (Intel Xeon).", "r²SCAN+rVV10 single point (52 atoms, 72 k-points): 38 s on 16 vCPUs (Intel Xeon).", "Together these used 15 vCPU-minutes."]}}